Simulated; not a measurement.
{"formula": "V2NiGa", "space_group": "P4/mmm", "property": "altermagnetism and spin splitting", "method": {"name": "r²SCAN", "program": "dft", "known_error": "Its classing of a given order agreed with a second analysis for all 137 antiferromagnets in our tests, so it is as sure as the calculated order and structure."}, "notes": ["In the calculated order, spins are opposed in all of the V–V pairs at 2.51 Å and in none at 3.54 Å. The real crystal's pattern can be another.", "The remaining notes are on the crystal's structure and ground state.", "r²SCAN can give a metal moments that are too large, or that the real one lacks, and can choose the wrong order."], "structure": {"cell": {"a": 3.545, "c": 4.069}, "sites": [["V", "2e", 0, 0.5, 0.5], ["Ni", "1a", 0, 0, 0], ["Ga", "1c", 0.5, 0.5, 0]], "relaxed_in": "r²SCAN", "starting_structure": "a calculated one from the Alexandria database"}, "values": {"is_altermagnet": false, "largest_spin_moment_within_a_sphere_μB": 1.03, "best_other_order_less_best_altermagnet_meV_per_magnetic_atom": -6.0}, "ground_state": {"method": "r²SCAN", "program": "dft", "energy_above_hull_meV_per_atom": 12, "magnetic_order": "antiferromagnetic"}, "notes_on_the_results": {"notes": ["It isn't an altermagnet, since a translation takes one spin's atoms to the other's, which makes the two spins' bands the same at every k-point. Of the orders that were searched, the best altermagnet lies 6 meV per V higher. That compares the best order of each sort on the structure and k-points of the search's rougher runs, and so leaves out what each gains by relaxing.", "The remaining notes are on the crystal's structure and ground state.", "Another structure of this formula, one from Alexandria in space group Immm, lies 11 meV per atom below the crystal."]}}